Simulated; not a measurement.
{"property": "energy of a planar fault", "host": "InAs", "host_structure": "zinc-blende", "fault": "intrinsic stacking fault on (1 1 1)", "condition": "+2% of biaxial strain", "series": ["The intrinsic stacking fault on (1 1 1) in zinc-blende InAs, by biaxial strain"], "definition": "The energy is the excess over the perfect crystal, for each unit of the fault's area. The strain lies in the fault's plane, and the crystal is free along the normal.", "method": "r²SCAN, with plane waves and PAW, in a periodic cell of 28 atoms with no vacuum, and one fault in its 49 Å. The stacking defines the structure, so none was searched for. The atoms and the cell relaxed along the normal, keeping the threefold symmetry. The plane waves faded out smoothly about a cutoff of 390 eV, with Gaussian smearing of 0.01 eV, and energies are taken to zero width. It was relaxed on 6×6×1 k-points, and its energy is on 11×11×1. The DFT code's search for lower electronic states ran on each final structure, and included magnetic ones. HSE06, PBEsol and LDA repeated it as single points on r²SCAN's structures, at 300, 300 and 300 eV. The structures were scaled by 0.996 for PBEsol and 0.986 for LDA, which brings the pure host to that functional's own volume. HSE06 took the coarser mesh, and its energies add r²SCAN's change from that to the finer one. TASK gave band edges alone. There is no spin–orbit coupling, and no vibration or temperature. Neighbours are listed out to 3.23 Å, or to 1.22 times the nearest one's distance if that is more.", "known_errors": "Against measured intrinsic, I2 and single Shockley faults in 20 semiconductors, the median error was 10% (6 mJ/m²) in r²SCAN, 11% in HSE06, 18% in PBEsol and 29% in LDA. r²SCAN missed by a factor of 1.7 to 4.6 in ZnO, where it was low, and in GaN, InN, BeO, ZnS and ZnSe, where it was high. Other stackings' energies weren't checked. Cells half as long again moved 14 faults' energies by 1.2 mJ/m² (0.5%) on average, and at most by 9 (2.5%). The effect of strain or of carriers hasn't been checked against measurements.", "doubts": ["Some of these results are doubtful; see the notes after them."], "fault_energy_mJ_per_m2": {"r2SCAN": 36.8, "HSE06": 32.6, "PBEsol": 38.8, "LDA": 43.4}, "agreement": "The methods agree on the sign. They span 10.8, or 28% of their mean size.", "band_edges": {"about": "These are one-electron levels of the repeated cell, with no exciton. Each shift is from the perfect crystal's edge, aligned by the atoms' potentials midway between faults, and a narrowing over the gap means that the bands overlap. r²SCAN looked for the edges at the crystal's valleys and along lines of the plane's zone, and the other functionals took its best k-points, which are in the cell's first two reciprocal vectors. A share is a level's within 4 Å of a fault's middle, where 21% of the atoms lie. A level that the fault binds weakly or repels depends on the faults' spacing, and on the field that their steps of potential leave between them. A shift away from the gap comes from the repetition, and a lone fault has none. Against 12 measured falls of an exciton's energy at stacking faults, HSE06's narrowing had a median error of 23% (0.03 eV). It was within 15% for six of seven faults in 4H-SiC and 78% too large for the (4,1) fault, and 31 to 52% too small in GaN, ZnO and GaAs. Other boundaries' levels weren't checked. Cells half as long again moved five narrowings by 0.02 eV (14%) on average, and more than doubled 3C-SiC's, which is polar.", "HSE06": {"perfect_gap_eV": 0.157, "narrowing_eV": 0.045, "last_filled_level": {"shift_eV": 0.039, "share_near_a_fault": 0.21, "k_in_the_plane": [0.025, 0.0]}, "first_empty_level": {"shift_eV": -0.006, "share_near_a_fault": 0.2, "k_in_the_plane": [0.0, 0.0]}}, "r2SCAN": {"perfect_gap_eV": 0.204, "narrowing_eV": 0.167, "last_filled_level": {"shift_eV": 0.155, "share_near_a_fault": 0.21, "k_in_the_plane": [0.025, 0.0]}, "first_empty_level": {"shift_eV": -0.011, "share_near_a_fault": 0.21, "k_in_the_plane": [0.0, 0.0]}}, "TASK": {"perfect_gap_eV": 0.408, "narrowing_eV": -0.004, "last_filled_level": {"shift_eV": 0.003, "share_near_a_fault": 0.2, "k_in_the_plane": [0.025, 0.0]}, "first_empty_level": {"shift_eV": 0.007, "share_near_a_fault": 0.19, "k_in_the_plane": [0.0, 0.0]}}, "agreement_on_the_narrowing": "A method is within 0.01 of zero, so the sign is unsure. They span 0.171, or 238% of their mean size."}, "rise_in_an_electron's_potential_energy_across_the_fault_towards_the_cation_face_eV": {"r2SCAN": 0.04, "HSE06": 0.04, "PBEsol": 0.035, "LDA": 0.03}, "at_the_fault_r2SCAN": {"energy_for_each_cell_of_the_plane_meV": 38.6, "area_of_that_cell_ang2": 16.81, "on_the_coarser_mesh_mJ_per_m2": 36.1, "expansion_along_the_normal_ang": 0.026, "layers_by_cubic_or_hexagonal_stacking": "cccccchhcccccc", "nearest_inequivalent_atoms": [{"element": "As", "height_ang": -3.92, "stacking": "cubic", "neighbours_ang": "1 In at 2.650, 3 In at 2.680", "bader_charge_e": -0.84}, {"element": "In", "height_ang": -3.08, "stacking": "hexagonal", "neighbours_ang": "1 As at 2.659, 3 As at 2.680", "bader_charge_e": 0.84}, {"element": "As", "height_ang": -0.42, "stacking": "hexagonal", "neighbours_ang": "1 In at 2.659, 3 In at 2.680", "bader_charge_e": -0.85}, {"element": "In", "height_ang": 0.42, "stacking": "hexagonal", "neighbours_ang": "1 As at 2.659, 3 As at 2.680", "bader_charge_e": 0.85}, {"element": "As", "height_ang": 3.08, "stacking": "hexagonal", "neighbours_ang": "1 In at 2.659, 3 In at 2.678", "bader_charge_e": -0.84}, {"element": "In", "height_ang": 3.92, "stacking": "cubic", "neighbours_ang": "1 As at 2.650, 3 As at 2.678", "bader_charge_e": 0.85}]}, "perfect_crystal_r2SCAN": {"space_group": "F-43m (216)", "unstrained_cell_to_which_the_indices_refer": {"a_ang": 6.109, "b_ang": 6.109, "c_ang": 6.109, "alpha": 90.0, "beta": 90.0, "gamma": 90.0}, "bulk_modulus_at_fixed_shape_and_sites_GPa": 57, "unstrained_gap_eV": 0.09, "stress_xx_yy_zz_GPa_tension_positive": [2.3, 2.3, 0.0], "atoms": [{"element": "As", "neighbours_ang": "1 In at 2.650, 3 In at 2.678", "bader_charge_e": -0.84}, {"element": "In", "neighbours_ang": "1 As at 2.650, 3 As at 2.678", "bader_charge_e": 0.84}]}, "structure_r2SCAN": {"space_group": "P3m1 (156)", "cell_ang": [[4.406, 0.0, 0.0], [2.203, 3.816, 0.0], [0.0, 0.0, 48.843]], "atoms_ang": ["In 0.000 0.000 -0.014", "As 0.000 0.000 2.636", "In 4.406 2.544 3.472", "As 4.406 2.544 6.123", "In 2.203 1.272 6.959", "As 2.203 1.272 9.609", "In 0.000 0.000 10.445", "As 0.000 0.000 13.096", "In 4.406 2.544 13.932", "As 4.406 2.544 16.582", "In 2.203 1.272 17.418", "As 2.203 1.272 20.068", "In 0.000 0.000 20.911", "As 0.000 0.000 23.570", "In 2.203 1.272 24.415", "As 2.203 1.272 27.074", "In 0.000 0.000 27.910", "As 0.000 0.000 30.560", "In 4.406 2.544 31.396", "As 4.406 2.544 34.047", "In 2.203 1.272 34.883", "As 2.203 1.272 37.533", "In 0.000 0.000 38.369", "As 0.000 0.000 41.020", "In 4.406 2.544 41.856", "As 4.406 2.544 44.506", "In 2.203 1.272 45.342", "As 2.203 1.272 47.992"]}, "notes_on_the_results": {"doubts": ["In HSE06 the DFT code warned of gap_may_close. That is a numerical caution on a cell with little or no gap, and not a finding."]}, "run_times": ["r²SCAN relaxation of the perfect crystal, in the DFT code (2 atoms): 10 s on 8 vCPUs (AMD EPYC).", "r²SCAN relaxation of a fault, with single points of it and of the perfect crystal, in the DFT code (28 atoms): 328 s on 16 vCPUs (Intel Xeon).", "HSE06 single points on r²SCAN's structures, in the DFT code (28 atoms): 337 s on 16 vCPUs (AMD EPYC).", "PBEsol search for the perfect crystal's volume, in the DFT code (2 atoms): 4 s on 8 vCPUs (AMD EPYC).", "PBEsol single points on r²SCAN's structures, in the DFT code (28 atoms): 224 s on 16 vCPUs (Intel Xeon).", "LDA search for the perfect crystal's volume, in the DFT code (2 atoms): 4 s on 8 vCPUs (AMD EPYC).", "LDA single points on r²SCAN's structures, in the DFT code (28 atoms): 168 s on 16 vCPUs (Intel Xeon).", "TASK single points on r²SCAN's structures, in the DFT code (28 atoms): 590 s on 16 vCPUs (AMD EPYC 9755)."]}